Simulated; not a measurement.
{"formula": "Ge2Te3", "space_group": "P-31m", "property": "lattice thermal conductivity", "of": {"temperature_K": 300}, "method": {"name": "the phonons' Boltzmann equation with three-phonon, four-phonon and isotope scattering but none by electrons, and wave-like tunnelling between branches, on forces from r²SCAN+rVV10", "program": "The DFT code, phono3py 4.13 and FourPhonon 1.3, with our own scripts for the force constants", "known_error": "In our test on six metals, against the lattice's part in published calculations that have the electrons' scattering, three came within 15% and three were about 2 to 4 times too high, and four carbides and nitrides that we checked for their high values were 4 to 9 times too high."}, "notes": ["The conductivity is a mean over directions, for the perfect lattice as it is at 0 K, whether or not that survives to this temperature.", "The force constants were fitted to the forces in 96 randomly displaced supercells, without the long-range forces of Born charges, which need a gap.", "Across weak bonds the value is the least sure: in three layered crystals, other random supercells moved it by 11 to 24%, and the ratio of the best direction to the worst by up to 37%.", "The strongest bonds set the cubic forces' share, which says little of a loosely held atom.", "The carriers' medians are weighted by the heat that each mode carries, and that of the free path needn't be the product of the other two. These medians follow whichever modes still carry the heat, so more scattering can raise them.", "The carriers' speed along a direction is only its part that way, and the figures that name no direction are of the mean.", "Branches are counted from the lowest at each wavevector.", "The phonons' mesh has 1,089 wavevectors, and a listed mode's share of the heat is that of all its equivalent wavevectors together. The modes nearest Γ also stand for the longer waves that the mesh misses, so their shares, and those of the lowest frequencies, depend on the mesh.", "Tunnelling between branches is in the conductivity, and is left out of the shares of the heat and of the medians.", "The grains' walls are taken to scatter every phonon. The values by axis within one grain have the bulk crystal's tunnelling.", "An element's sites are numbered in the order in which the structure lists them.", "The heat capacity and the diffusivity too are the vibrations' alone.", "The supercells' electrons are smeared by 0.2 eV, which weakens any anomaly that comes from the Fermi surface.", "Wavevectors q are in the reciprocal axes of the conventional cell.", "The values leave out spin–orbit coupling."], "caution": "Some of these results are doubtful; see the notes after them.", "values": {"conductivity_W_per_m_K": 1.9, "conductivity_by_axis_W_per_m_K": {"a": 2.4, "b": 2.4, "c": 0.95}, "isotopically_pure_conductivity_W_per_m_K": 1.9, "conductivity_in_100_nm_grains_W_per_m_K": 1.4, "conductivity_by_axis_within_one_100_nm_grain_W_per_m_K": {"a": 1.7, "b": 1.7, "c": 0.57}, "frequency_below_which_heat_is_carried_in_100_nm_grains_cm-1": {"50%": 34, "90%": 68}, "percent_of_heat_by_the_lowest_three_branches_in_100_nm_grains": 70, "lattice_thermal_diffusivity_mm2_per_s": 1.4, "isochoric_heat_capacity_MJ_per_m3_K": 1.36, "heat_carriers": {"median_free_path_nm": 31, "median_speed_km_per_s": 1.7, "median_lifetime_ps": 17, "percent_of_heat_capacity_that_carries_half_the_heat": 1.4}, "heat_carriers_along_the_best_direction": {"median_speed_km_per_s": 1.3, "median_lifetime_ps": 15, "percent_of_heat_capacity_that_carries_half_the_heat": 0.96}, "heat_carriers_along_the_worst_direction": {"median_speed_km_per_s": 1.2, "median_lifetime_ps": 34, "percent_of_heat_capacity_that_carries_half_the_heat": 0.21}, "frequency_below_which_heat_is_carried_cm-1": {"50%": 30, "90%": 62}, "percent_of_heat_by_frequency_cm-1": {"0 to 10": 5, "10 to 20": 25, "20 to 30": 19, "30 to 40": 21, "40 to 50": 9, "50 to 60": 9, "60 to 70": 4, "70 to 80": 3, "over 80": 4}, "percent_of_heat_by_branch": {"1": 25, "2": 26, "3": 27, "4": 2, "5": 5, "6": 5, "7 to 30": 10}, "modes_that_carry_the_most_heat": [{"branch": 3, "at": "q = (1/11, 0, 0)", "equivalent_wavevectors": 6, "frequency_cm-1": 18, "speed_km_per_s": 3.5, "lifetime_ps": 52, "percent_of_heat": 4.5}, {"branch": 3, "at": "q = (1/11, 0, 1/9)", "equivalent_wavevectors": 12, "frequency_cm-1": 20, "speed_km_per_s": 3.0, "lifetime_ps": 34, "percent_of_heat": 4.2}, {"branch": 2, "at": "q = (1/11, 0, 1/9)", "equivalent_wavevectors": 12, "frequency_cm-1": 12, "speed_km_per_s": 1.7, "lifetime_ps": 96, "percent_of_heat": 3.8}, {"branch": 1, "at": "q = (1/11, 0, 1/9)", "equivalent_wavevectors": 12, "frequency_cm-1": 11, "speed_km_per_s": 1.8, "lifetime_ps": 81, "percent_of_heat": 3.7}, {"branch": 2, "at": "q = (1/11, 0, 0)", "equivalent_wavevectors": 6, "frequency_cm-1": 10, "speed_km_per_s": 2.0, "lifetime_ps": 110, "percent_of_heat": 3.1}, {"branch": 3, "at": "q = (0, 0, 1/9)", "equivalent_wavevectors": 2, "frequency_cm-1": 13, "speed_km_per_s": 2.4, "lifetime_ps": 120, "percent_of_heat": 1.9}, {"branch": 3, "at": "q = (2/11, 0, 1/9)", "equivalent_wavevectors": 12, "frequency_cm-1": 35, "speed_km_per_s": 3.0, "lifetime_ps": 16, "percent_of_heat": 1.5}, {"branch": 3, "at": "q = (1/11, 1/11, 1/9)", "equivalent_wavevectors": 6, "frequency_cm-1": 30, "speed_km_per_s": 3.1, "lifetime_ps": 22, "percent_of_heat": 1.2}], "heat_capacity_weighted_anharmonic_linewidth_percent_of_frequency": 2.6, "cubic_forces_at_classical_thermal_displacements_percent_of_harmonic": 21, "four_phonon_percent_of_heat_carrying_phonons_scattering": 6, "tunnelling_percent_of_conductivity": 6}, "structure": {"cell": {"a": 6.936, "c": 7.08}, "sites": [["Ge", "2c", "1/3", "2/3", 0], ["Ge", "2e", 0, 0, 0.1705], ["Te", "6k", 0.358, 0, 0.2683]], "relaxed_in": "r²SCAN+rVV10", "starting_structure": "a calculated one from the Alexandria database"}, "ground_state": {"method": "r²SCAN+rVV10", "program": "dft", "energy_above_hull_meV_per_atom": 19, "magnetic_order": "none"}, "notes_on_the_results": {"notes": ["Its phonons live so long that scattering by electrons, which is left out, may well dominate. So the conductivity may be several times too high, and fall too fast with temperature.", "In r²SCAN+rVV10 the crystal has no gap, or one of under 0.1 eV. Heat that electrons carry, which is most of a good metal's, is left out, and so is their scattering of phonons. In our test, InAs, InSb and black phosphorus, whose calculated gaps are under 0.1 eV, came within 13% of their measured conductivities. Cu, TiC and θ-TaN came within 15% of the lattice's part in published calculations that have that scattering, but W was 4 times as high. Al was about 2 to 3.5 times as high as published even without it. TiN, HfN, TaC and NbC, which were checked for their high values, were 4 to 9 times as high as published lattice parts.", "The conductivity would be 7% higher without four-phonon scattering, and 2% lower in the relaxation-time approximation.", "Our own correction for the longest sound waves, which phono3py's mesh samples poorly, gives 9% of the conductivity.", "Tunnelling isn't calculated again for the mean values without four-phonon scattering, with one isotope of each element and in grains, but is held at 0.12 W/(m K).", "By the fitted force constants, the lowest optical mode at Γ is 48 cm⁻¹, with 63% of its kinetic energy on Te and 37% on Ge (37% on Ge1); and the lowest mode of the waves that double the cell, at A, is 19 cm⁻¹, moving the atoms mostly perpendicular to c, with 72% of its kinetic energy on Te and 28% on Ge (16% on Ge1 and 13% on Ge2). Under 40 cm⁻¹ the fit can be off by tens of cm⁻¹, and can hide a weak instability.", "A separate calculation of its harmonic spectrum, by frozen waves, found no imaginary mode at its own wavevectors."]}, "run_times": {"this_property": ["Drawing of randomly displaced supercells: 1 s on 4 vCPUs (AMD EPYC).", "r²SCAN+rVV10 single point, 100 runs: from 13 s (30 atoms, 16 k-points) to 70 s (50 atoms, 36 k-points) on 16 vCPUs, summing to 55 min.", "phono3py and FourPhonon, phonon Boltzmann transport with three-phonon scattering and randomly sampled four-phonon processes, after a fit of force constants to given forces (10 atoms, 1,089 three-phonon q-points): 5.3 min on 16 vCPUs (Intel Xeon).", "Together these used 16 vCPU-hours."]}}